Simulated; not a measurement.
{"formula": "Zr5Si3", "space_group": "P6_3/mcm", "property": "sound and Debye temperature", "units": {"Debye temperature": "K", "longitudinal speed of sound": "km/s", "transverse speed of sound": "km/s"}, "notes": ["The starting structure is a measured one from the Crystallography Open Database, with 16 atoms in the primitive cell.", "A method without structure_from relaxed the crystal itself. Its time sums all of its runs on this crystal, with any search of magnetic orders. A method with structure_from starts from that ground state, whose runs its time leaves out, and so does one with relaxed_again_from, which then relaxes the crystal by its own method. Runs on elements and free atoms, which many crystals share, are mostly left out too. Machines differ, so like runs' times can differ severalfold. K-points are counted before symmetry."], "notes_on_several_methods": [{"methods": ["B3LYP, from the polycrystal's moduli", "PBE0, from the polycrystal's moduli", "r²SCAN0, from the polycrystal's moduli", "r²SCANh, from the polycrystal's moduli"], "note": "With unscreened exchange a metal's shear constants may be further off."}], "caution": "Some of these results are doubtful; see the notes after them.", "calculated": {"the local density approximation": [{"method": "LDA, from the elastic constants", "program": "our DFT code", "structure_from": "LDA", "calculation": "Christoffel's equation for sound", "values": {"longitudinal speed of sound": 6.56, "transverse speed of sound": 3.84, "Debye temperature": 479}, "vCPU_hours": 1.6, "longest_run": "Our DFT code, LDA relaxation in a fixed cell for the elastic constants (16 atoms, 1,053 k-points, 4 steps): 2.9 min on 16 vCPUs (Intel Xeon)"}], "GGAs": [{"method": "BLYP, from the elastic constants", "program": "our DFT code", "structure_from": "BLYP", "calculation": "Christoffel's equation for sound", "values": {"longitudinal speed of sound": 6.11, "transverse speed of sound": 3.54, "Debye temperature": 429}, "vCPU_hours": 0.9, "longest_run": "Our DFT code, BLYP relaxation in a fixed cell for the elastic constants (16 atoms, 972 k-points, 5 steps): 1.8 min on 16 vCPUs (Intel Xeon)"}, {"method": "PBE, from the elastic constants", "program": "our DFT code", "structure_from": "PBE", "calculation": "Christoffel's equation for sound", "values": {"longitudinal speed of sound": 6.42, "transverse speed of sound": 3.78, "Debye temperature": 465}, "vCPU_hours": 0.75, "longest_run": "Our DFT code, PBE relaxation in a fixed cell for the elastic constants (16 atoms, 972 k-points, 5 steps): 79 s on 16 vCPUs (AMD EPYC)"}, {"method": "PBEsol, from the elastic constants", "program": "our DFT code", "structure_from": "PBEsol", "calculation": "Christoffel's equation for sound", "values": {"longitudinal speed of sound": 6.53, "transverse speed of sound": 3.84, "Debye temperature": 476}, "vCPU_hours": 0.84, "longest_run": "Our DFT code, PBEsol relaxation in a fixed cell for the elastic constants (16 atoms, 972 k-points, 5 steps): 62 s on 16 vCPUs (AMD EPYC)"}, {"method": "revPBE, from the elastic constants", "program": "our DFT code", "structure_from": "revPBE", "calculation": "Christoffel's equation for sound", "values": {"longitudinal speed of sound": 6.38, "transverse speed of sound": 3.77, "Debye temperature": 461}, "vCPU_hours": 1.4, "longest_run": "Our DFT code, revPBE relaxation in a fixed cell for the elastic constants (16 atoms, 972 k-points, 5 steps): 2.2 min on 16 vCPUs (Intel Xeon)"}, {"method": "RPBE, from the elastic constants", "program": "our DFT code", "structure_from": "RPBE", "calculation": "Christoffel's equation for sound", "values": {"longitudinal speed of sound": 6.36, "transverse speed of sound": 3.76, "Debye temperature": 459}, "vCPU_hours": 1.1, "longest_run": "Our DFT code, RPBE relaxation in a fixed cell for the elastic constants (16 atoms, 972 k-points, 5 steps): 1.9 min on 16 vCPUs (Intel Xeon)"}], "GGAs with dispersion forces": [{"method": "BEEF-vdW, from the elastic constants", "program": "VASP 6.6.1", "structure_from": "BEEF-vdW", "calculation": "Christoffel's equation for sound", "values": {"longitudinal speed of sound": 6.48, "transverse speed of sound": 3.82, "Debye temperature": 470}}, {"method": "optB86b-vdW, from the elastic constants", "program": "VASP 6.6.1", "structure_from": "optB86b-vdW", "calculation": "Christoffel's equation for sound", "values": {"longitudinal speed of sound": 6.47, "transverse speed of sound": 3.79, "Debye temperature": 468}}, {"method": "optB88-vdW, from the elastic constants", "program": "VASP 6.6.1", "structure_from": "optB88-vdW", "calculation": "Christoffel's equation for sound", "values": {"longitudinal speed of sound": 6.36, "transverse speed of sound": 3.7, "Debye temperature": 455}}, {"method": "PBE+D3, from the elastic constants", "program": "our DFT code", "structure_from": "PBE+D3", "calculation": "Christoffel's equation for sound", "values": {"longitudinal speed of sound": 6.55, "transverse speed of sound": 3.88, "Debye temperature": 482}, "vCPU_hours": 0.78, "longest_run": "Our DFT code, PBE+D3 relaxation in a fixed cell for the elastic constants (16 atoms, 972 k-points, 5 steps): 92 s on 16 vCPUs (AMD EPYC)"}, {"method": "rev-vdW-DF2, from the elastic constants", "program": "VASP 6.6.1", "structure_from": "rev-vdW-DF2", "calculation": "Christoffel's equation for sound", "values": {"longitudinal speed of sound": 6.45, "transverse speed of sound": 3.78, "Debye temperature": 466}}, {"method": "revPBE+D3, from the elastic constants", "program": "our DFT code", "structure_from": "revPBE+D3", "calculation": "Christoffel's equation for sound", "values": {"longitudinal speed of sound": 6.62, "transverse speed of sound": 3.94, "Debye temperature": 492}, "vCPU_hours": 0.78, "longest_run": "Our DFT code, revPBE+D3 relaxation in a fixed cell for the elastic constants (16 atoms, 1,053 k-points, 5 steps): 69 s on 16 vCPUs (AMD EPYC)"}, {"method": "rVV10, from the elastic constants", "program": "VASP 6.6.1", "structure_from": "rVV10", "calculation": "Christoffel's equation for sound", "values": {"longitudinal speed of sound": 6.41, "transverse speed of sound": 3.76, "Debye temperature": 461}}, {"method": "vdW-DF-cx, from the elastic constants", "program": "VASP 6.6.1", "structure_from": "vdW-DF-cx", "calculation": "Christoffel's equation for sound", "values": {"longitudinal speed of sound": 6.51, "transverse speed of sound": 3.82, "Debye temperature": 473}}, {"method": "vdW-DF2, from the elastic constants", "program": "VASP 6.6.1", "structure_from": "vdW-DF2", "calculation": "Christoffel's equation for sound", "values": {"longitudinal speed of sound": 6.12, "transverse speed of sound": 3.55, "Debye temperature": 429}}, {"method": "vdW-DF3-opt2, from the elastic constants", "program": "VASP 6.6.1", "structure_from": "vdW-DF3-opt2", "calculation": "Christoffel's equation for sound", "values": {"longitudinal speed of sound": 6.47, "transverse speed of sound": 3.79, "Debye temperature": 468}}], "meta-GGAs": [{"method": "LAK, from the elastic constants", "program": "VASP 6.6.1", "structure_from": "LAK", "calculation": "Christoffel's equation for sound", "values": {"longitudinal speed of sound": 6.67, "transverse speed of sound": 4.0, "Debye temperature": 487}}, {"method": "MS2, from the elastic constants", "program": "VASP 6.6.1", "structure_from": "MS2", "calculation": "Christoffel's equation for sound", "values": {"longitudinal speed of sound": 6.62, "transverse speed of sound": 3.94, "Debye temperature": 485}}, {"method": "revTPSS, from the elastic constants", "program": "VASP 6.6.1", "structure_from": "revTPSS", "calculation": "Christoffel's equation for sound", "values": {"longitudinal speed of sound": 6.61, "transverse speed of sound": 3.93, "Debye temperature": 485}}, {"method": "r²SCAN+D3, from the elastic constants", "program": "our DFT code", "structure_from": "r²SCAN+D3", "calculation": "Christoffel's equation for sound", "values": {"longitudinal speed of sound": 6.63, "transverse speed of sound": 3.95, "Debye temperature": 487}, "vCPU_hours": 1.4, "longest_run": "Our DFT code, r²SCAN+D3 relaxation in a fixed cell for the elastic constants (16 atoms, 972 k-points, 4 steps): 2.1 min on 16 vCPUs (AMD EPYC)"}, {"method": "r²SCAN+D4, from the elastic constants", "program": "our DFT code", "structure_from": "r²SCAN+D4", "calculation": "Christoffel's equation for sound", "values": {"longitudinal speed of sound": 6.6, "transverse speed of sound": 3.92, "Debye temperature": 482}, "vCPU_hours": 1.8, "longest_run": "Our DFT code, r²SCAN+D4 relaxation in a fixed cell for the elastic constants (16 atoms, 972 k-points, 5 steps): 2.0 min on 16 vCPUs (AMD EPYC)"}, {"method": "r²SCAN+rVV10, from the elastic constants", "program": "our DFT code", "structure_from": "r²SCAN+rVV10", "calculation": "Christoffel's equation for sound", "values": {"longitudinal speed of sound": 6.61, "transverse speed of sound": 3.92, "Debye temperature": 483}, "vCPU_hours": 1.5, "longest_run": "Our DFT code, r²SCAN+rVV10 relaxation in a fixed cell for the elastic constants (16 atoms, 972 k-points, 5 steps): 1.9 min on 16 vCPUs (AMD EPYC)"}, {"method": "r²SCAN, from the elastic constants", "program": "our DFT code", "structure_from": "r²SCAN", "calculation": "Christoffel's equation for sound", "values": {"longitudinal speed of sound": 6.57, "transverse speed of sound": 3.9, "Debye temperature": 479}, "vCPU_hours": 1.9, "longest_run": "Our DFT code, r²SCAN relaxation in a fixed cell for the elastic constants (16 atoms, 972 k-points, 5 steps): 4.5 min on 16 vCPUs (Intel Xeon)"}, {"method": "r²SCAN, from the elastic constants", "program": "VASP 6.6.1", "structure_from": "r²SCAN", "calculation": "Christoffel's equation for sound", "values": {"longitudinal speed of sound": 6.57, "transverse speed of sound": 3.9, "Debye temperature": 479}}, {"method": "SCAN, from the elastic constants", "program": "VASP 6.6.1", "structure_from": "SCAN", "calculation": "Christoffel's equation for sound", "values": {"longitudinal speed of sound": 6.57, "transverse speed of sound": 3.9, "Debye temperature": 479}}], "hybrid functionals": [{"method": "B3LYP, from the polycrystal's moduli", "program": "our DFT code", "structure_from": "B3LYP", "calculation": "small strains in a hybrid", "notes": ["Our DFT code strained the relaxed crystal in B3LYP. Its stresses are corrected for a coarse k-mesh by runs of r²SCAN."], "caution": "Some of these results are doubtful; see the notes after them.", "values": {"Debye temperature": 466}, "vCPU_hours": 8.6, "longest_run": "Our DFT code, B3LYP relaxation in a fixed cell for the elastic constants (16 atoms, 45 k-points, 4 steps): 6.1 min on 16 vCPUs (Intel Xeon)", "notes_on_the_results": {"notes": ["With 80 k-points on the coarse mesh in place of 45, the bulk and shear moduli are 128 and 84.1 GPa, and single strains' stiffnesses move by up to 4%."]}}, {"method": "HSE06+D3, from the polycrystal's moduli", "program": "our DFT code", "structure_from": "HSE06+D3", "calculation": "small strains in HSE06", "notes": ["Our DFT code strained the relaxed crystal in HSE06+D3. Its stresses are corrected for a coarse k-mesh by runs of r²SCAN+rVV10."], "values": {"Debye temperature": 519}, "vCPU_hours": 9.0, "longest_run": "Our DFT code, HSE06+D3 single point for the elastic constants (16 atoms, 80 k-points): 6.9 min on 16 vCPUs (Intel Xeon)", "notes_on_the_results": {"notes": ["With 80 k-points on the coarse mesh in place of 36, the bulk and shear moduli are 152 and 107 GPa, and single strains' stiffnesses move by up to 2%."]}}, {"method": "HSE06, from the polycrystal's moduli", "program": "our DFT code", "structure_from": "HSE06", "calculation": "small strains in HSE06", "notes": ["Our DFT code strained the relaxed crystal in HSE06. Its stresses are corrected for a coarse k-mesh by runs of r²SCAN."], "values": {"Debye temperature": 495}, "vCPU_hours": 9.8, "longest_run": "Our DFT code, HSE06 relaxation in a fixed cell for the elastic constants (16 atoms, 36 k-points, 5 steps): 8.0 min on 16 vCPUs (AMD EPYC)", "notes_on_the_results": {"notes": ["With 80 k-points on the coarse mesh in place of 36, the bulk and shear moduli are 139 and 95.5 GPa, and single strains' stiffnesses move by up to 2%."]}}, {"method": "HSEsol, from the polycrystal's moduli", "program": "our DFT code", "structure_from": "HSEsol", "calculation": "small strains in a hybrid", "notes": ["Our DFT code strained the relaxed crystal in HSEsol. Its stresses are corrected for a coarse k-mesh by runs of r²SCAN."], "caution": "Some of these results are doubtful; see the notes after them.", "values": {"Debye temperature": 503}, "vCPU_hours": 9.7, "longest_run": "Our DFT code, HSEsol relaxation in a fixed cell for the elastic constants (16 atoms, 36 k-points, 5 steps): 6.4 min on 16 vCPUs (Intel Xeon)", "notes_on_the_results": {"notes": ["With 80 k-points on the coarse mesh in place of 36, the bulk and shear moduli are 145 and 99.1 GPa, and single strains' stiffnesses move by up to 2%."]}}, {"method": "PBE0, from the polycrystal's moduli", "program": "our DFT code", "structure_from": "PBE0", "calculation": "small strains in a hybrid", "notes": ["Our DFT code strained the relaxed crystal in PBE0. Its stresses are corrected for a coarse k-mesh by runs of r²SCAN."], "caution": "Some of these results are doubtful; see the notes after them.", "values": {"Debye temperature": 496}, "vCPU_hours": 8.6, "longest_run": "Our DFT code, PBE0 relaxation in a fixed cell for the elastic constants (16 atoms, 36 k-points, 6 steps): 7.0 min on 16 vCPUs (AMD EPYC)", "notes_on_the_results": {"notes": ["With 80 k-points on the coarse mesh in place of 36, the bulk and shear moduli are 141 and 98.9 GPa, and single strains' stiffnesses move by up to 7%."]}}, {"method": "r²SCAN0, from the polycrystal's moduli", "program": "our DFT code", "structure_from": "r²SCAN0", "calculation": "small strains in a hybrid", "notes": ["Our DFT code strained the relaxed crystal in r²SCAN0. Its stresses are corrected for a coarse k-mesh by runs of r²SCAN."], "caution": "Some of these results are doubtful; see the notes after them.", "values": {"Debye temperature": 503}, "vCPU_hours": 11, "longest_run": "Our DFT code, r²SCAN0 relaxation in a fixed cell for the elastic constants (16 atoms, 36 k-points, 6 steps): 6.9 min on 16 vCPUs (AMD EPYC)", "notes_on_the_results": {"notes": ["With 80 k-points on the coarse mesh in place of 36, the bulk and shear moduli are 142 and 101 GPa, and single strains' stiffnesses move by up to 7%."]}}, {"method": "r²SCANh, from the polycrystal's moduli", "program": "our DFT code", "structure_from": "r²SCANh", "calculation": "small strains in a hybrid", "notes": ["Our DFT code strained the relaxed crystal in r²SCANh. Its stresses are corrected for a coarse k-mesh by runs of r²SCAN."], "caution": "Some of these results are doubtful; see the notes after them.", "values": {"Debye temperature": 489}, "vCPU_hours": 11, "longest_run": "Our DFT code, r²SCANh relaxation in a fixed cell for the elastic constants (16 atoms, 36 k-points, 4 steps): 7.0 min on 16 vCPUs (Intel Xeon)", "notes_on_the_results": {"notes": ["With 80 k-points on the coarse mesh in place of 36, the bulk and shear moduli are 137 and 93.8 GPa, and single strains' stiffnesses move by up to 4%."]}}]}, "without_a_value": [{"methods": ["Christoffel's equation for sound, on AM05 in VASP"], "why": "Our set-up doesn't run it: It has no ground state to start from. The electrons did not reach self-consistency."}, {"methods": ["Christoffel's equation for sound, on OFR2 in VASP"], "why": "It ran, and gave no value of this that we count. Its report says: Sound, from the elastic constants by VASP's OFR2: not settled, since a strained cell's calculation failed."}], "notes_on_the_results": {"notes_on_several_methods": [{"methods": ["B3LYP, from the polycrystal's moduli", "HSEsol, from the polycrystal's moduli", "PBE0, from the polycrystal's moduli", "r²SCAN0, from the polycrystal's moduli", "r²SCANh, from the polycrystal's moduli"], "note": "r²SCAN has next to no gap there, so that correction is rough."}]}}